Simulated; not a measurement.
{"formula": "Ag4In2Al", "space_group": "Cm", "property": "optical response and colour of a metal", "method": {"name": "r²SCAN", "program": "dft", "known_error": "In our tests on 21 metals, its reflectance near 633 nm missed the measured one by 4 percentage points in the median, but by 19 to 28 in copper, TiN and AuAl₂, and in an earlier test by 38 in VN."}, "notes": ["The spectrum is that of independent particles, without local fields or spin–orbit coupling. The free electrons' damping isn't calculated, but taken as 0.1 eV. The transitions between bands are smeared by 0.1 eV, and their lifetimes, which would smooth peaks and dips, are left out.", "A reflectance is a flat surface's at normal incidence, and the colour is that of its mirror reflection in daylight. They and ε are means over polarisations. The film is free-standing and has that mean ε, and the sunlight is AM1.5G. The sphere is far smaller than the wavelength, and a value for a range is a mean over photon energy.", "r²SCAN puts the filled d bands of Ag too high, so any transitions from them begin too low, in a true metal by some tenths of an eV.", "The lowest plasmon is taken as the first energy at which ε₁ rises through zero with an ε₂ under 2, or under 5 if that zero is sharp. The strongest peak of energy loss can lie far higher. Over 8 eV ε₁ often grazes zero, so the plasmon can be many eV wide, and another zero could have counted. Its energy hasn't been tested against measurement."], "structure": {"cell": {"a": 5.3, "b": 3.099, "c": 16.08, "beta": 90.34}, "sites": [["Ag", "2a", 0, 0, 0], ["Ag", "2a", 0.0055, 0, 0.2573], ["Ag", "2a", 0.3444, 0, 0.3991], ["Ag", "2a", 0.3526, 0, 0.6976], ["In", "2a", 0.6776, 0, 0.8473], ["In", "2a", 0.6821, 0, 0.5481], ["Al", "2a", 0.6686, 0, 0.1294]], "relaxed_in": "r²SCAN", "starting_structure": "a calculated one from the Alexandria database"}, "values": {"unscreened_plasma_energy_of_free_electrons_eV": 7.05, "least_unscreened_plasma_energy_over_polarisations_eV": 6.61, "polarisation_of_plasmon_and_onset": "in the direction in which the crystal conducts best", "lowest_plasmon_eV": 9.91, "interband_onset_eV": null, "reflectance_percent": {"450 nm": 79, "550 nm": 77, "633 nm": 77, "650 nm": 77}, "permittivity_at_633_nm": {"ε1": -22, "ε2": 20}, "interband_ε2": {"0.5 eV": 121, "0.75 eV": 72, "1 eV": 50, "1.25 eV": 33, "1.5 eV": 26, "2 eV": 19, "3 eV": 6.5, "5 eV": 2.6}, "plasmonic_quality_−ε1/ε2_at_633_nm": 1.1, "colour_CIELAB": {"L*": 90, "a*": 0, "b*": -1, "C*": 2}, "sunlight_absorbed_by_an_opaque_piece_percent": 19, "daylight_through_a_10_nm_film_percent": 19, "width_of_hyperbolic_range_eV": 0.0, "absorption_of_a_small_sphere_in_water_um2_per_um3": {"400 to 700 nm": 9.5, "700 to 1350 nm": 2.4}, "mean_interband_ε2_from_800_to_2500_nm": 54}, "ground_state": {"method": "r²SCAN", "program": "dft", "energy_above_hull_meV_per_atom": 84, "magnetic_order": "none"}, "notes_on_the_results": {"notes": ["The free electrons' plasma energy is 7.05 eV (7.4 along b, 7.1 along a and 6.6 along c). The plasmon is given for light polarised in the direction in which the crystal conducts best. With the transitions between bands, the lowest plasmon lies at 9.91 eV, where that polarisation's ε₁ rises through zero and ε₂, with the free electrons' part, is 1.2.", "For light polarised in the direction in which the crystal conducts best, the ε₂ of the transitions between bands is already over 1 at 0.3 eV, the lowest energy that is looked at, so no onset is given. A clear window, in which it stays under 1 just above the plasmon, is looked for only where the plasmon lies under 5 eV.", "At 633 nm, by axis, ε is −26 + 20i along a, −25 + 19i along b and −14 + 23i along c. Depending on the polarisation, the reflectance runs from 70 to 80%, a contrast of 11 points by the unrounded values.", "Between 0.5 and 5 eV, a small sphere of it in water absorbs with its most prominent peak at 4.83 eV, where its cross-section for each volume is 201 μm² per μm³ and ε is −3.3 + 2.1i for the polarisation that absorbs most. The sphere's plasmon needs ε₁ near −3.5 and a small ε₂.", "The remaining notes are on the crystal's structure and ground state.", "The crystal's relaxation began in space group P1 with 7 atoms in the primitive cell, and ended within 0.03 Å of the higher symmetry of space group Cm."]}, "run_times": {"this_property": ["r²SCAN single point with independent-particle optics (7 atoms, 504 k-points, 94 bands, k·p interpolation between the k-points): 92 s on 16 vCPUs (AMD EPYC)."]}}